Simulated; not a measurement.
{"formula": "Na3Ag4F8", "space_group": "C2/m", "property": "Bader charges", "method": {"name": "r²SCAN, with Bader's analysis of the density", "program": "our DFT code", "known_error": "In our tests on over 100 crystals, our DFT code's and VASP's mean charges of an element differed by 0.01 e in the median, and by about 0.3 e at most, in perchlorates, where our DFT code's match a calculation with all the electrons."}, "notes": ["Sites are numbered by element in the order of the structure's list, and are given only where an element's atoms differ by 0.05 e or more.", "A Bader charge is not an oxidation state: in a salt it's usually smaller, and in an alloy it also counts how the atoms share the space.", "Our own script averages the atoms' charges, and gives any maximum of the density on a bond between two like atoms of a non-metal or metalloid to those atoms.", "Electrons between the atoms, as in an electride, count as an atom's unless the density has a maximum there.", "The remaining notes are on the crystal's structure and ground state.", "Without a U, r²SCAN can turn an insulating oxide or halide with moments into a metal.", "r²SCAN can give a metal moments that are too large, or that the real one lacks, and can choose the wrong order."], "caution": "The crystal's structure or ground state is in some doubt; see the notes after the results.", "values": {"mean_charges_e": {"Na": 0.9, "Ag": 0.86, "F": -0.77}, "charges_of_unlike_sites_e": {"Ag1": 0.75, "Ag2": 0.97, "Ag3": 0.86, "F1": -0.81, "F2": -0.76, "F3": -0.74, "F4": -0.77}, "mean_basin_volumes_Å3": {"Na": 8.2, "Ag": 17.5, "F": 14.8}}, "structure": {"cell": {"a": 9.24, "b": 9.705, "c": 6.634, "beta": 133.64}, "sites": [["Na", "2a", 0, 0, 0], ["Na", "4e", 0.25, 0.25, 0], ["Ag", "2b", 0, 0.5, 0], ["Ag", "2c", 0, 0, 0.5], ["Ag", "4f", 0.25, 0.25, 0.5], ["F", "4g", 0, 0.236, 0], ["F", "4h", 0, 0.2551, 0.5], ["F", "4i", 0.228, 0, 0.4738], ["F", "4i", 0.2288, 0, 0.9618]], "relaxed_in": "r²SCAN", "starting_structure": "a calculated one from the Alexandria database"}, "ground_state": {"method": "r²SCAN", "program": "our DFT code", "energy_above_hull_meV_per_atom": 48, "magnetic_order": "ferromagnetic", "kind_of_order_is_decided_in_this_method": false}, "notes_on_the_results": {"notes": ["The remaining notes are on the crystal's structure and ground state.", "The magnetic order is undecided, since the lowest states are too close to rank with confidence."]}, "run_times": {"this_property": ["Our DFT code, r²SCAN single point with Bader charges (15 atoms, 8×8×8 k-mesh, spin-polarised): 2.0 min on 16 vCPUs (Intel Xeon)."]}}